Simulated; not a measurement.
{"about": "The threshold displacement energy is the least kinetic energy that one atom of a crystal has to be given for a defect to be left behind. It decides which ions and electrons damage the crystal in plasma etching, ion implantation and electron microscopy, and it depends strongly on the direction of the kick.", "case": "Ga, bonded to 4 N, in GaN (wurtzite structure), kicked in one direction (about 3° off [0 0 0 −1], 69° from pointing at a bonded neighbour)", "series": ["Displacing Ga, bonded to 4 N, in GaN (wurtzite structure), as the kick's direction (indexed in hexagonal axes) changes", "Displacing an atom A, bonded to 4 X, in crystals AX of the wurtzite structure, with the kick's direction fixed (about 3° off [0 0 0 −1], 69° from pointing at a bonded neighbour), as the crystal changes"], "method": "Born–Oppenheimer molecular dynamics in r²SCAN, in VASP (plane waves to 400 eV, the PAW files Ga_d_GW, N_GW_new, the Γ point alone, no spin, and Gaussian smearing of 0.1 eV), in a cell of 192 atoms at the lattice constants of r²SCAN. One atom of the relaxed crystal is given the kick, and our own velocity Verlet integrator moves the atoms on VASP's forces. Friction on the half of the atoms that lie farthest from the kick stands in for the rest of the crystal. A trajectory ends once every atom is back on a site of its own element, though not necessarily its first one, or once the damage has stopped changing. What is left is then relaxed, and counts as damage if an atom is still out of place and the cell lies over 0.5 eV above the perfect one. The kick is raised in strides of 20%, or more while no atom gets far, and the first stride that leaves damage is halved. Where an atom first went over 1.8 bonds and came back, at under two thirds of the threshold, the kicks 9.5% on either side are tried too. In this direction the damage was watched three times as long as in others, since that of one kick had healed, or seemed to change, after the usual time.", "limits": "The nuclei are classical and start at rest, with no thermal or zero-point motion, which would blur the threshold. The electrons stay in their lowest state without spin, so excited states and doping play no part. The cell as a whole is neutral, though a vacancy and an interstitial in it can take opposite charges. Damage counts as lasting if it's still there at the end, however small the barrier to its healing, so much of it may not survive at room temperature. A stronger kick doesn't always leave more damage, and a narrow window of damage can be missed between the kicks that were tried, or below them.", "tests_of_the_method": "The cell's size, the friction and the rules for ending a trajectory were tested without DFT, on 180 thresholds in eight classical models of Si, diamond, SiC, GaN, CdTe, quartz and MgO, against longer runs in cells of about 4,000 atoms with no friction, and with the damage relaxed in both. Of the thresholds for any damage, 60% were the same and 86% within 20%, but 8% differed by over a factor of 1.5, and those for a vacancy and an interstitial did about as well. In the same models a search in steps of 9.5% found a lower window of damage in a tenth of the cases, a median 30% lower. The PAW files' errors at short range are from two free atoms' energy in r²SCAN, in VASP at 400 eV, less that with all electrons, in PySCF. Of 24 relaxed vacancy–interstitial pairs that were drawn at random (in Al2O3, AlN, GaAs, Ge, MgO, Si3N4, SiC, SiGe, SiO2), and run for 0.5 ps at about 250 K, 24 lasted. ", "lab_check": "In tetrahedral semiconductors this method passed its check against measurements. It sets r²SCAN's least threshold for a vacancy and an interstitial, over 10 to 16 directions, against one study's least threshold for each atom, as measured by irradiation with electrons: Si in Si, 10.4 against 12.9 eV (−19%, Loferski and Rappaport, Phys. Rev. 111, 432 (1958)); Ge in Ge, 9.52 against 14.5 eV (−34%, Loferski and Rappaport, Phys. Rev. 111, 432 (1958)); C in diamond, 31.1 against 35 eV (−11%, Phys. Rev. B 14, 3690 (1976)); C in SiC (3C), 18 against 21 eV (−14%, Limoge, C. R. Physique 9, 370 (2008)); As in GaAs, 10.4 against 10 eV (+4%, Barry et al., IEEE Trans. Nucl. Sci. 37, 1726 (1990)); P in InP, 10.4 against 8 eV (+30%, Massarani and Bourgoin, Phys. Rev. B 34, 2470 (1986)); Ga in GaN, 23.7 against 19 eV (+25%, IEEE Trans. Nucl. Sci. (2002)). The median error is 19%, against a pass mark of 25%. Of the 13 pairs whose measured values differ by a factor of 1.5 or more, 11 are in the right order, against a mark of 80%, and the error in their log ratios is 32% of those ratios' size, against a mark of 50%. Our rule for an empty site was changed after InP's first results had been seen. That is 7 of the 14 atoms that were planned, and the rest were left out for their cost and their little use in chips. Indium in InP wasn't among them, as its two measurements disagree (3 to 4 eV, and 6.7), but our 10.4 eV is at least 55% over both, and with 6.7 the pairs' order would just miss its mark. Our damage may be among any element and has to last only a picosecond or less, whereas a measurement is put down to one element, and sees only defects that last far longer.", "crystal_in_r²SCAN": {"name": "GaN (wurtzite structure)", "axes_in_which_directions_are_indexed_Å": {"a": [3.188, 0.0, 0.0], "b": [-1.594, 2.761, 0.0], "c": [0.0, 0.0, 5.192]}, "volume_per_atom_Å³": 11.42, "masses_Da": {"Ga": 69.72, "N": 14.01}, "shortest_distance_between_the_supercell's_images_Å": 14.1, "the_struck_atom's_bonds_Å": {"N": [1.95, 1.95, 1.95, 1.96]}, "the_struck_atom's_Bader_charge": 1.6, "mean_Bader_charges": {"Ga": 1.6, "N": -1.6}}, "direction": {"name": "about 3° off [0 0 0 −1], 69° from pointing at a bonded neighbour", "unit_vector": [0.041, 0.032, -0.999], "atoms_near_its_line": [{"element": "N", "ahead_Å": 0.54, "aside_Å": 1.87}, {"element": "N", "ahead_Å": 0.67, "aside_Å": 1.83}, {"element": "N", "ahead_Å": 0.7, "aside_Å": 1.82}, {"element": "Ga", "ahead_Å": 2.63, "aside_Å": 1.79}, {"element": "Ga", "ahead_Å": 2.65, "aside_Å": 1.76}, {"element": "N", "ahead_Å": 3.23, "aside_Å": 0.17}]}, "threshold_displacement_energy_in_r²SCAN": {"for_any_lasting_damage": {"eV": 59.0, "between_eV": [56.3, 61.6]}, "for_a_vacancy_and_an_interstitial": {"eV": 59.0, "between_eV": [56.3, 61.6]}, "about": "Each is the middle of the two kicks that it lies between. The second needs an empty site: one that is left over when as many sites as possible are each given an atom of their own, within 0.8 of their shortest bond, or 0.65 for an atom of another element that has a nearer site. The second is usually sought up to three times the first, or 153 eV. The first also counts switched bonds and swapped atoms, if they cost over 0.5 eV. Either counts damage among any of the crystal's elements, and not only the struck one."}, "kicks_tried_in_r²SCAN": [{"kick_eV": 11.9, "outcome": "no damage: the crystal healed", "farthest_move_of_the_struck_atom_Å": 1.73, "most_kinetic_energy_of_another_atom_eV": 1.2, "fs": 125, "steps": 42, "drift_in_energy_as_percent_of_the_kick": 0.6}, {"kick_eV": 14.3, "outcome": "no damage: the crystal healed", "farthest_move_of_the_struck_atom_Å": 1.85, "most_kinetic_energy_of_another_atom_eV": 1.6, "fs": 124, "steps": 44, "drift_in_energy_as_percent_of_the_kick": 0.9}, {"kick_eV": 17.2, "outcome": "no damage: the crystal healed", "farthest_move_of_the_struck_atom_Å": 1.98, "most_kinetic_energy_of_another_atom_eV": 2.1, "fs": 129, "steps": 48, "drift_in_energy_as_percent_of_the_kick": 1.0}, {"kick_eV": 20.6, "outcome": "no damage: the crystal healed", "farthest_move_of_the_struck_atom_Å": 2.11, "most_kinetic_energy_of_another_atom_eV": 3.0, "fs": 137, "steps": 56, "drift_in_energy_as_percent_of_the_kick": 1.4}, {"kick_eV": 24.8, "outcome": "no damage: the crystal healed", "farthest_move_of_the_struck_atom_Å": 2.24, "most_kinetic_energy_of_another_atom_eV": 4.0, "fs": 154, "steps": 69, "drift_in_energy_as_percent_of_the_kick": 0.2}, {"kick_eV": 29.7, "outcome": "no damage: the crystal healed", "farthest_move_of_the_struck_atom_Å": 2.37, "most_kinetic_energy_of_another_atom_eV": 5.4, "fs": 549, "steps": 187, "drift_in_energy_as_percent_of_the_kick": 0.4}, {"kick_eV": 35.7, "outcome": "no damage: the crystal healed", "farthest_move_of_the_struck_atom_Å": 2.51, "most_kinetic_energy_of_another_atom_eV": 7.0, "fs": 558, "steps": 207, "drift_in_energy_as_percent_of_the_kick": 0.1}, {"kick_eV": 42.8, "outcome": "no damage: the crystal healed", "farthest_move_of_the_struck_atom_Å": 2.65, "most_kinetic_energy_of_another_atom_eV": 9.2, "fs": 358, "steps": 159, "drift_in_energy_as_percent_of_the_kick": 0.5}, {"kick_eV": 51.4, "outcome": "no damage: the crystal healed", "farthest_move_of_the_struck_atom_Å": 2.92, "most_kinetic_energy_of_another_atom_eV": 12.4, "fs": 1141, "steps": 431, "drift_in_energy_as_percent_of_the_kick": -0.1}, {"kick_eV": 56.3, "outcome": "no damage: the crystal healed, after 2 N atoms had changed places", "farthest_move_of_the_struck_atom_Å": 3.48, "most_kinetic_energy_of_another_atom_eV": 14.7, "fs": 426, "steps": 206, "drift_in_energy_as_percent_of_the_kick": -0.4}, {"kick_eV": 61.6, "outcome": "damage (empty sites: 1 N; atoms between sites or sharing one: 2 N)", "farthest_move_of_the_struck_atom_Å": 4.23, "most_kinetic_energy_of_another_atom_eV": 17.3, "stored_energy_eV": 7.26, "fs": 1513, "steps": 549, "drift_in_energy_as_percent_of_the_kick": -1.2}], "course_of_the_weakest_damaging_kick_in_r²SCAN": {"kick_eV": 61.6, "columns": ["fs", "the struck atom's distance from its site, Å", "its kinetic energy, eV", "the cell's potential energy, eV"], "rows": [[5.17, 0.67, 59.41, 2.15], [7.78, 1.0, 57.59, 3.89], [11.32, 1.44, 53.36, 7.83], [17.86, 2.15, 26.66, 23.42], [25.41, 2.67, 12.62, 29.89], [38.06, 3.02, 2.13, 19.91], [57.5, 3.34, 1.53, 35.31], [85.89, 3.77, 1.05, 43.29], [129.9, 4.2, 0.12, 44.73], [192.96, 3.93, 0.31, 32.35], [291.14, 3.7, 0.39, 34.41], [435.37, 3.44, 0.62, 29.6], [650.1, 2.84, 0.82, 20.9], [975.94, 3.14, 0.22, 14.52], [1463.65, 3.11, 0.03, 9.87]], "highest_potential_energy": {"eV": 48.55, "as_percent_of_the_kick": 79, "fs": 120.5, "the_struck_atom's_distance_from_its_site_Å": 4.15}, "most_kinetic_energy_of_another_atom": {"element": "N", "eV": 17.27, "fs": 33.7}, "closest_approaches_Å": {"Ga–Ga": 1.89, "Ga–N": 1.16, "N–N": 0.99}, "error_of_the_PAW_files_for_two_free_atoms_that_close_as_percent_of_the_kick": {"Ga–Ga": 0.3, "Ga–N": 0.8, "N–N": 0.7}}, "what_it_leaves_in_r²SCAN": {"kick_eV": 61.6, "the_struck_atom_ends": "on another site of its own element, 3.1 Å from its start", "empty_sites": [{"element": "N", "from_the_struck_atom's_site_Å": 3.24}], "atoms_out_of_place": 2, "those_atoms": [{"atom": "another N (number 75)", "moved_Å": 2.57, "nearest_site": "N", "from_that_site_Å": 0.79, "from_the_nearest_empty_site_or_its_periodic_image_Å": 4.59, "shares_that_site_with_number": 110, "neighbours_Å": [["N", 1.44], ["Ga", 1.87], ["Ga", 1.87], ["Ga", 1.98]]}, {"atom": "another N (number 110)", "moved_Å": 0.67, "nearest_site": "N", "from_that_site_Å": 0.67, "from_the_nearest_empty_site_or_its_periodic_image_Å": 5.58, "shares_that_site_with_number": 75, "neighbours_Å": [["N", 1.44], ["Ga", 1.82], ["Ga", 1.83]]}], "atoms_that_took_a_like_atom's_site": 3, "stored_energy_eV": 7.26, "stored_as_percent_of_the_kick": 12}, "energies_by_method": {"about": "Single points in VASP, without spin, on the r²SCAN structures from the kick of 61.6 eV, each less the perfect cell's energy in the same method. They show how far the methods agree on the energies behind the threshold, and aren't thresholds themselves.", "potential_energy_of_its_highest_frame": {"r²SCAN": {"eV": 48.55}, "PBEsol": {"eV": 44.59, "percent_over_r²SCAN": -8.2}, "RPBE": {"eV": 46.44, "percent_over_r²SCAN": -4.3}, "HSE06": {"eV": 49.18, "percent_over_r²SCAN": 1.3}, "with_other_settings": {"r²SCAN on four k-points": {"eV": 48.93, "percent_over_r²SCAN": 0.8}}, "the_methods_agree_on_its_sign": true}, "energy_stored_in_the_relaxed_damage": {"r²SCAN": {"eV": 7.26}, "PBEsol": {"eV": 6.54, "percent_over_r²SCAN": -9.8}, "RPBE": {"eV": 6.96, "percent_over_r²SCAN": -4.1}, "HSE06": {"eV": 7.03, "percent_over_r²SCAN": -3.1}, "with_other_settings": {"r²SCAN on four k-points": {"eV": 7.39, "percent_over_r²SCAN": 1.8}}, "the_methods_agree_on_its_sign": true}, "spin": "In r²SCAN, a start from parallel moments on the atoms around the damage finds no lower state with spin."}, "projectiles_from_r²SCAN's_threshold_for_any_damage": {"about": "The least energy with which each could hand a free atom of this element 59.0 eV, in one head-on collision. These aren't a real ion's thresholds: it loses energy on its way in and pushes on several atoms at once, but in a compound can hand on more by way of another element's atom.", "ions_eV": {"H": 1050.0, "He": 287.0, "B": 127.0, "F": 87.7, "Ar": 63.7, "As": 59.1, "Xe": 65.1}, "electron_keV": 964.0}, "structures": {"about": "Lengths are in Å, positions are Cartesian, and atoms are counted from 0.", "primitive_cell": {"symbols": ["Ga", "Ga", "N", "N"], "cell": [[3.1878, 0.0, 0.0], [-1.5939, 2.7608, 0.0], [0.0, 0.0, 5.1916]], "positions": [[0.0, 1.8405, 0.0001], [1.5939, 0.9203, 2.5959], [0.0, 1.8405, 1.956], [1.5939, 0.9203, 4.5518]]}, "struck_atom_of_the_primitive_cell": 0, "supercell_in_primitive_vectors": [[3, 3, -2], [-3, -3, -2], [1, 5, 0]], "struck_atom_of_the_supercell": {"number": 0, "starts_at": [-3.187, -3.683, -10.383]}, "supercell_after_the_kick_of_61.6_eV": {"symbols": ["Ga", "Ga", "N", "N", "Ga", "Ga", "N", "N", "Ga", "Ga", "N", "N", "Ga", "Ga", "N", "N", "Ga", "Ga", "N", "N", "Ga", "Ga", "N", "N", "Ga", "Ga", "N", "N", "Ga", "Ga", "N", "N", "Ga", "Ga", "N", "N", "Ga", "Ga", "N", "N", "Ga", "Ga", "N", "N", "Ga", "Ga", "N", "N", "Ga", "Ga", "N", "N", "Ga", "Ga", "N", "N", "Ga", "Ga", "N", "N", "Ga", "Ga", "N", "N", "Ga", "Ga", "N", "N", "Ga", "Ga", "N", "N", "Ga", "Ga", "N", "N", "Ga", "Ga", "N", "N", "Ga", "Ga", "N", "N", "Ga", "Ga", "N", "N", "Ga", "Ga", "N", "N", "Ga", "Ga", "N", "N", "Ga", "Ga", "N", "N", "Ga", "Ga", "N", "N", "Ga", "Ga", "N", "N", "Ga", "Ga", "N", "N", "Ga", "Ga", "N", "N", "Ga", "Ga", "N", "N", "Ga", "Ga", "N", "N", "Ga", "Ga", "N", "N", "Ga", "Ga", "N", "N", "Ga", "Ga", "N", "N", "Ga", "Ga", "N", "N", "Ga", "Ga", "N", "N", "Ga", "Ga", "N", "N", "Ga", "Ga", "N", "N", "Ga", "Ga", "N", "N", "Ga", "Ga", "N", "N", "Ga", "Ga", "N", "N", "Ga", "Ga", "N", "N", "Ga", "Ga", "N", "N", "Ga", "Ga", "N", "N", "Ga", "Ga", "N", "N", "Ga", "Ga", "N", "N", "Ga", "Ga", "N", "N", "Ga", "Ga", "N", "N"], "cell": [[4.7818, 8.2823, -10.3832], [-4.7818, -8.2823, -10.3832], [-4.7818, 13.8038, 0.0]], "positions": [[-3.18, -1.95, -12.99], [-1.59, -4.6, -7.78], [-3.18, -3.68, -8.41], [-1.59, -4.6, -5.83], [-4.78, -0.92, -10.39], [-3.19, -1.85, -7.78], [-4.77, -0.92, -8.43], [-3.19, -1.84, -5.83], [-6.38, 1.84, -10.39], [-4.78, 0.92, -7.79], [-6.38, 1.84, -8.43], [-4.78, 0.93, -5.84], [-7.98, 4.59, -10.37], [-6.38, 3.68, -7.79], [-7.98, 4.59, -8.42], [-6.38, 3.68, -5.83], [-1.59, -0.93, -15.59], [0.0, -1.84, -12.98], [-1.62, -0.97, -13.63], [0.0, -1.84, -11.02], [-1.6, -0.93, -10.39], [0.0, -1.85, -7.79], [-1.61, -0.96, -8.44], [0.0, -1.84, -5.84], [-1.59, -0.92, -5.2], [0.0, -1.84, -2.6], [-1.57, -0.89, -3.26], [0.0, -1.85, -0.64], [-3.19, 1.84, -15.57], [-1.61, 0.9, -12.99], [-3.19, 1.84, -13.62], [-1.6, 0.9, -11.04], [-3.19, 1.84, -10.39], [-1.63, 0.86, -7.79], [-3.19, 1.84, -8.43], [-1.6, 0.91, -5.83], [-3.19, 1.84, -5.2], [-1.6, 0.94, -2.58], [-3.19, 1.85, -3.24], [-1.58, 0.95, -0.64], [-4.77, 4.6, -10.38], [-3.21, 3.68, -7.78], [-4.79, 4.6, -8.42], [-3.2, 3.68, -5.82], [-4.79, 4.6, -5.19], [-3.19, 3.68, -2.58], [-4.77, 4.6, -3.24], [-3.18, 3.69, -0.63], [-6.37, 7.36, -10.37], [-4.78, 6.44, -7.78], [-6.37, 7.36, -8.42], [-4.78, 6.44, -5.83], [0.01, 1.84, -15.58], [1.59, 0.91, -12.99], [-0.01, 1.82, -13.63], [1.59, 0.91, -11.04], [0.0, 1.83, -10.41], [1.59, 0.91, -7.79], [-0.05, 1.73, -8.46], [1.59, 0.92, -5.82], [-0.01, 1.81, -5.14], [1.59, 0.91, -2.55], [0.02, 1.86, -3.2], [1.6, 0.91, -0.61], [0.01, 1.85, 0.01], [1.6, 0.91, 2.59], [0.04, 1.89, 1.96], [1.59, 0.92, 4.54], [-1.59, 4.61, -15.57], [-0.01, 3.67, -13.0], [-1.6, 4.6, -13.62], [0.0, 3.66, -11.05], [-1.56, 4.59, -10.37], [-0.17, 3.49, -7.71], [-1.59, 4.59, -8.41], [1.59, 4.12, -7.8], [-1.62, 4.61, -5.14], [0.05, 3.72, -2.58], [-1.57, 4.61, -3.2], [0.01, 3.7, -0.63], [-3.19, 7.36, -15.57], [-1.59, 6.44, -12.97], [-3.19, 7.36, -13.61], [-1.59, 6.43, -11.02], [-3.18, 7.35, -10.37], [-1.57, 6.45, -7.78], [-3.18, 7.35, -8.41], [-1.59, 6.43, -5.82], [-3.19, 7.37, -5.2], [-1.59, 6.45, -2.58], [-3.18, 7.36, -3.24], [-1.6, 6.45, -0.63], [-4.76, 10.12, -15.53], [-3.19, 9.2, -12.96], [-4.81, 10.12, -13.58], [-3.19, 9.2, -11.01], [-4.78, 10.12, -10.39], [-3.18, 9.2, -7.79], [-4.78, 10.11, -8.43], [-3.19, 9.21, -5.83], [-4.78, 10.13, -5.2], [-3.19, 9.2, -2.59], [-4.78, 10.12, -3.25], [-3.2, 9.21, -0.64], [1.59, 4.6, -15.58], [3.19, 3.68, -13.0], [1.59, 4.61, -13.62], [3.19, 3.66, -11.05], [1.6, 4.68, -10.55], [3.35, 3.48, -7.72], [1.61, 5.16, -8.79], [3.28, 3.62, -5.73], [1.6, 4.57, -5.87], [3.12, 3.72, -2.59], [-0.09, 3.62, -5.73], [3.18, 3.68, -0.63], [-0.01, 7.37, -15.59], [1.6, 6.49, -13.04], [-0.02, 7.38, -13.64], [1.6, 6.55, -11.13], [0.0, 7.38, -10.4], [1.59, 6.75, -7.88], [-0.08, 7.51, -8.45], [1.59, 6.5, -5.91], [0.0, 7.36, -5.2], [1.6, 4.6, 0.03], [0.03, 7.32, -3.24], [1.59, 6.42, -0.64], [-1.59, 10.13, -15.58], [0.0, 9.21, -12.98], [-1.61, 10.13, -13.62], [-0.01, 9.23, -11.03], [-1.6, 10.14, -10.38], [-0.03, 9.29, -7.78], [-1.62, 10.17, -8.43], [-0.01, 9.22, -5.82], [-1.6, 10.13, -5.18], [0.01, 9.18, -2.6], [-1.59, 10.11, -3.23], [0.0, 9.2, -0.64], [-3.2, 12.88, -15.59], [-1.59, 11.97, -12.98], [-3.19, 12.88, -13.63], [-1.6, 11.97, -11.03], [-3.19, 12.88, -10.38], [-1.61, 11.99, -7.78], [-3.2, 12.88, -8.43], [-1.59, 11.97, -5.82], [-3.19, 12.88, -5.19], [-1.59, 11.96, -2.59], [-3.19, 12.88, -3.23], [-1.59, 11.96, -0.63], [3.19, 7.38, -10.4], [4.75, 6.43, -7.8], [3.27, 7.5, -8.45], [4.77, 6.43, -5.83], [1.59, 10.13, -10.38], [3.23, 9.28, -7.78], [1.6, 10.14, -8.42], [3.19, 9.21, -5.82], [0.0, 12.88, -10.39], [1.61, 11.97, -7.78], [0.01, 12.85, -8.43], [1.6, 11.96, -5.83], [0.01, 12.88, -5.17], [1.59, 11.97, -2.58], [0.0, 12.89, -3.22], [1.61, 11.96, -0.63], [-1.59, 15.64, -15.59], [0.0, 14.73, -12.99], [-1.59, 15.64, -13.63], [0.01, 14.72, -11.03], [-1.59, 15.63, -10.4], [0.05, 14.66, -7.78], [-1.54, 15.52, -8.45], [0.01, 14.71, -5.81], [-1.59, 15.61, -5.14], [0.0, 14.74, -2.57], [-1.62, 15.66, -3.19], [0.01, 14.72, -0.62], [3.19, 12.89, -10.38], [4.8, 11.99, -7.77], [3.2, 12.89, -8.42], [4.78, 11.97, -5.82], [1.59, 15.65, -10.38], [3.2, 14.73, -7.79], [1.6, 15.64, -8.42], [3.19, 14.73, -5.83], [-0.03, 18.4, -10.38], [1.61, 17.48, -7.78], [0.0, 18.38, -8.42], [1.6, 17.48, -5.82]]}}, "run_times": ["r²SCAN relaxation of the crystal's own cell in VASP (4 atoms): 282 s on 16 vCPUs (AMD EPYC).", "r²SCAN relaxation in VASP (192 atoms): 1,568 s on 32 vCPUs (AMD EPYC).", "a leg of a r²SCAN trajectory in VASP, 35 runs (192 atoms): 725 to 7,690 s each on 32 vCPUs (AMD EPYC, Intel Xeon).", "r²SCAN relaxation after a trajectory, in VASP (192 atoms): 580 s on 32 vCPUs (AMD EPYC).", "single points in VASP (r²SCAN, PBEsol, RPBE), 3 runs (192 atoms): 431 to 520 s each on 32 vCPUs (AMD EPYC, Intel Xeon).", "single point in VASP (r²SCAN), 4 runs (192 atoms): 429 to 1,922 s each on 32 vCPUs (AMD EPYC, Intel Xeon).", "single points in VASP (r²SCAN, HSE06), 3 runs (192 atoms): 3,837 to 4,675 s each on 32 vCPUs (AMD EPYC, Intel Xeon).", "r²SCAN single point in VASP, with Bader's charges by critic2 (192 atoms): 369 s on 32 vCPUs (AMD EPYC)."]}